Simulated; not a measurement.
{"formula": "Ba2Pt3AgBi4", "space_group": "P-4m2", "property": "electric field gradients and quadrupole couplings", "method": {"name": "r²SCAN+rVV10", "program": "dft", "known_error": "These runs use's own PAW data, which differ from the ground state's."}, "notes": ["Spin–orbit coupling is left out, which can move the gradients at and beside Pt and Bi. In our tests it moved some heavy elements' by next to nothing, and Bi's in Bi₂Se₃ by over half."], "structure": {"cell": {"a": 4.912, "c": 10.988}, "sites": [["Ba", "2g", 0, 0.5, 0.2422], ["Pt", "1a", 0, 0, 0], ["Pt", "2g", 0, 0.5, 0.6202], ["Ag", "1b", 0.5, 0.5, 0], ["Bi", "1c", 0.5, 0.5, 0.5], ["Bi", "1d", 0, 0, 0.5], ["Bi", "2g", 0, 0.5, 0.869]], "relaxed_in": "r²SCAN+rVV10", "starting_structure": "a calculated one from the Alexandria database"}, "values": {"sites": {"Ba": {"Vzz_1e21_V_per_m2": -2.04, "asymmetry": 0.48, "isotope": "137Ba", "quadrupole_coupling_size_MHz": 11.6, "highest_NQR_line_MHz": 6.03}, "Pt1": {"Vzz_1e21_V_per_m2": -2.34, "asymmetry": 0.0}, "Pt2": {"Vzz_1e21_V_per_m2": -4.41, "asymmetry": 0.19}, "Ag": {"Vzz_1e21_V_per_m2": -0.97, "asymmetry": 0.0}, "Bi1": {"Vzz_1e21_V_per_m2": -28.8, "asymmetry": 0.0, "Vzz_axis": "along c", "isotope": "209Bi", "quadrupole_coupling_size_MHz": 294, "highest_NQR_line_MHz": 49.0}, "Bi2": {"Vzz_1e21_V_per_m2": -27.5, "asymmetry": 0.0, "Vzz_axis": "along c", "isotope": "209Bi", "quadrupole_coupling_size_MHz": 281, "highest_NQR_line_MHz": 46.8}, "Bi3": {"Vzz_1e21_V_per_m2": -14.5, "asymmetry": 0.22, "Vzz_axis": "at right angles to c", "isotope": "209Bi", "quadrupole_coupling_size_MHz": 148, "highest_NQR_line_MHz": 24.5}}}, "ground_state": {"method": "r²SCAN+rVV10", "program": "dft", "energy_above_hull_meV_per_atom": 18, "magnetic_order": "none"}, "notes_on_the_results": {"notes": ["The gradients are for atoms at rest. Vzz is the tensor's principal value of largest size. A coupling is the size of eQVzz/h, for the isotope's tabulated quadrupole moment Q (Stone, IAEA, INDC(NDS)-0833, 2021, and for Bi arXiv:2503.19488). A site's number counts its element's sites in the structure's order.", "By Löwdin's projections in the DFT code, Bi1's p orbital along the axis of Vzz holds 1.18 electrons, and the two across it 1.02 each on average; Bi2's p orbital along the axis of Vzz holds 1.18 electrons, and the two across it 1.02 each on average; Bi3's p orbital along the axis of Vzz holds 1.24 electrons, and the two across it 1.15 each on average. These counts move charge from anions to cations, so they compare only between sites with like neighbours, and to about 0.03 electron. In our tests an imbalance of under 0.2 electron followed the gradient poorly.", "The gradient at Pt1 and Pt2 is what is left of large parts that cancel.", "At Ba, Pt1, Pt2 and Ag, a coarser mesh of k-points may change the gradient by up to a quarter, or by 0.04 × 10²¹ V/m² where it is small.", "We haven't compared a gradient at Pt1 and Pt2 with measurement, so the known error doesn't cover it."]}, "run_times": {"this_property": ["r²SCAN+rVV10 single point with electric field gradients (10 atoms, 1,440 k-points): 2.8 min on 4 vCPUs (Intel Xeon).", "r²SCAN+rVV10 single point with electric field gradients on a coarser k-mesh as a check (10 atoms, 648 k-points): 82 s on 4 vCPUs (Intel Xeon).", "r²SCAN+rVV10 single point (10 atoms, 384 k-points): 54 s on 4 vCPUs (AMD EPYC).", "Together these used 20 vCPU-minutes."]}}